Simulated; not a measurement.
{"formula": "Na4Ru(NO2)6·H2O", "space_group": "C2/c", "property": "relaxed structure and formation energy", "method": {"name": "r²SCAN", "program": "dft", "known_error": "On oxides and halides in our tests, it missed measured formation enthalpies by 0.07 eV per atom and volumes by 1% on average. Its competing phases and elements may have used any of our builds. Put on one zero, their energies agreed within 0.13 meV per atom in nine of ten, but about one magnetic run in fifty ended in another state."}, "notes": ["The hull is built from a list of measured and predicted phases of these elements, in the same method. Most of those were relaxed by a learned potential and then loosely by DFT, which in a few left the potential's cell as it was.", "In our tests the cohesive energies of 22 transition metals missed by 0.4 eV per atom on average, and a compound carries its elements' errors in proportion.", "A label such as Na1 counts that element's sites, in the structure's order.", "Our list of phases has no other structure of this formula, so none was compared.", "The gap in r²SCAN is typically 20 to 30% too narrow, by our tests."], "values": {"formation_energy_eV_per_atom": -0.871, "energy_above_hull_meV_per_atom": 100, "cohesive_energy_eV_per_atom": 3.98, "band_gap_eV": 2.59, "gap_is_direct": true, "least_direct_gap_eV": 2.59, "density_g_per_cm3": 2.65, "volume_Å3_per_atom": 11.74, "magnetic_order": "none", "dimensions_of_bonding": 3, "is_polar": false, "nearest_neighbours_Å": {"H–O": 0.97, "N–O": 1.24, "Ru–N": 2.05, "Na–O": 2.34}, "neighbours": {"Na1": "7 O at 2.38 to 2.53 Å", "Na2": "6 O at 2.34 to 2.58 Å [distorted NaO₆ trigonal prism]", "Ru": "6 N (2 at 2.05 and 4 at 2.06 Å) [RuN₆ octahedron]", "N1, N2 and N3": "2 O at 1.24 to 1.26 Å (117 to 118° apart) and 1 Ru at 2.05 to 2.06 Å", "H": "1 O at 0.97 Å, facing 1 O at 1.81 Å (O–H···O 165°)", "O1": "2 H at 0.97 Å (106° apart) and 2 Na at 2.34 Å (Na–O–Na 115°)", "O2, O4, O6 and O7": "1 N at 1.24 to 1.25 Å and 2 Na at 2.35 to 2.53 Å", "O3": "1 N at 1.24 Å and 1 Na at 2.45 Å", "O5": "1 N at 1.26 Å and 3 Na (1 at 2.46, 1 at 2.53 and 1 at 2.58 Å)"}, "shortest_distances_of_other_pairs_Å": {"Na–Na": 3.63, "Na–Ru": 3.94}, "lowest_mixture_of_other_formulas": [{"formula": "NaNO3", "space_group": "R-3c", "share_of_atoms": 0.577, "formation_energy_eV_per_atom": -1.001, "structure_is_from": "the Materials Project"}, {"formula": "NaRuO3", "space_group": "R-3", "share_of_atoms": 0.192, "formation_energy_eV_per_atom": -1.409, "structure_is_from": "our own calculations"}, {"formula": "N2", "space_group": "Pa-3", "share_of_atoms": 0.115, "formation_energy_eV_per_atom": -0.016, "structure_is_from": "the Materials Project"}, {"formula": "H2O", "space_group": "Cmc2_1", "share_of_atoms": 0.115, "formation_energy_eV_per_atom": -1.045, "structure_is_from": "the Materials Project"}], "energy_above_that_mixture_meV_per_atom": 100}, "measured": ["Measured at an unlisted temperature: a = 7.920 Å, b = 12.929 Å, c = 12.177 Å and β = 94.86° (Gromilov et al., Acta Crystallographica C, 1996; COD 2004521). The relaxed volume is 1.7% smaller. In the measured cell, the relaxed fractional coordinates put every atom but H within 0.07 Å of its measured place, and every H within 0.28 Å. A measured place of H is often rough, above all where it was found with X-rays, which hardly see H and put it too near the atom that it is bonded to.", "Measured: volume 11.95 Å³/atom (293 K, diffraction)."], "structure": {"cell": {"a": 7.886, "b": 12.771, "c": 12.166, "beta": 94.75}, "sites": [["Na", "8f", 0.1522, 0.1266, 0.378], ["Na", "8f", 0.2421, 0.4158, 0.3047], ["Ru", "4c", 0.25, 0.25, 0], ["N", "8f", 0.0225, 0.3252, 0.0171], ["N", "8f", 0.112, 0.1259, 0.9332], ["N", "8f", 0.2338, 0.191, 0.1563], ["H", "8f", 0.0082, 0.4393, 0.6869], ["O", "4e", 0, 0.5147, 0.25], ["O", "8f", 0.0426, 0.1165, 0.5539], ["O", "8f", 0.0466, 0.3848, 0.5541], ["O", "8f", 0.0562, 0.3079, 0.3996], ["O", "8f", 0.1557, 0.107, 0.1712], ["O", "8f", 0.1782, 0.0593, 0.8754], ["O", "8f", 0.2053, 0.2626, 0.7598]], "relaxed_in": "r²SCAN", "before_relaxation": {"source": "a measured one from the Crystallography Open Database", "space_group": "C2/c", "cell": {"a": 7.92, "b": 12.929, "c": 12.177, "beta": 94.86}, "sites": [["Na", "8f", 0.1532, 0.1246, 0.381], ["Na", "8f", 0.2411, 0.4138, 0.3061], ["Ru", "4c", 0.25, 0.25, 0], ["N", "8f", 0.023, 0.3249, 0.0157], ["N", "8f", 0.1147, 0.1269, 0.9324], ["N", "8f", 0.2332, 0.1906, 0.156], ["H", "8f", 0.015, 0.458, 0.698], ["O", "4e", 0, 0.5097, 0.25], ["O", "8f", 0.0397, 0.1165, 0.5564], ["O", "8f", 0.0423, 0.3859, 0.5531], ["O", "8f", 0.06, 0.3065, 0.4037], ["O", "8f", 0.1569, 0.1072, 0.171], ["O", "8f", 0.1817, 0.0603, 0.8756], ["O", "8f", 0.2069, 0.2645, 0.7596]]}}, "notes_on_the_results": {"notes": ["DFT reaches this structure both by itself and after a learned potential has taken the relaxation's first steps. No distortion of lower symmetry was looked for, except any that an order of spins or orbitals brings, so the crystal may be unstable against one.", "Through its 7 O, Na1 shares edges with 3 Na, and corners with 2 Na. Through its 6 O, Na2 shares edges with 2 Na, and corners with 3 Na (Na–O–Na 112 to 115°). That count leaves out Ru and N.", "The formation energy is relative to bcc Na, hcp Ru, N₂ molecules, H₂ molecules and O₂ molecules.", "The relaxed crystal is itself among the listed phases, one from the Materials Project, and the Materials Project or the COD lists a sample in its space group.", "No moments survive from a start with parallel spins.", "The band gap is direct, at the zone-boundary point k = (0, 1, 0). Here k is in the reciprocal axes of the conventional cell."]}, "run_times": {"relaxation_and_ground_state": ["The learned potential PET-MAD, first guess at the structure, which DFT may not use (52 atoms): 17 s on 4 vCPUs (Intel Xeon).", "r²SCAN single point, 3 runs (52 atoms): from 14 s (18 k-points, spin-polarised) to 18 s (63 k-points) on 16 vCPUs (AMD EPYC), summing to 47 s.", "r²SCAN relaxation, 2 runs (52 atoms): 17 s (18 k-points, 6 steps) and 18 s (12 k-points, 7 steps) on 16 vCPUs (AMD EPYC).", "r²SCAN single point with band energies, 2 runs (52 atoms, 18 k-points): 14 s (bands at 5 k-points) and 25 s (bands at 52 k-points) on 16 vCPUs (AMD EPYC).", "Together these used 33 vCPU-minutes."]}}